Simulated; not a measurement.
{"formula": "Tl3NpSb2Te6", "space_group": "C2/m", "property": "effective masses", "method": {"name": "r²SCAN+rVV10 without spin–orbit coupling or phonons, as the bare bands' conductivity masses, averaged over each edge's carriers at 300 K", "program": "The DFT code and BoltzTraP2 26.3.1", "known_error": "We have no test on magnets or on f bands, whose masses depend strongly on the functional."}, "notes": ["A carrier's mass is the harmonic mean over directions.", "The distance to the next band is the least at one k-point, among the states within 0.1 eV of the edge.", "The moments are held in their order, which a real crystal may have lost at 300 K. Another order, even of nearly the same energy, can halve or double a heavy mass.", "In reality an actinide's 5f bands are much changed by spin–orbit coupling and by correlation, which are left out, so the figures for any edge that is made of them are only a rough guide.", "The remaining notes are on the crystal's structure and ground state.", "A partly filled 5f shell has several states in r²SCAN, and a calculation can end in one that is up to 0.1 eV per atom above the lowest, with another gap and another ranking of the magnetic orders.", "The ground state's moments on neptunium are the spins alone, without the orbital moments that spin–orbit coupling brings. The real moments on neptunium, and their order, may be quite different, or they may vanish.", "The ground state's band edges weren't searched for again with spin–orbit coupling, so its gap with that may be too wide. The ground state's two gaps alone don't show whether spin–orbit coupling has inverted the bands.", "With moments on an open 5f shell, the gap in r²SCAN+rVV10 was typically one to two thirds of HSE06's in our tests, both without spin–orbit coupling, which may narrow them.", "With spin–orbit coupling a gap in r²SCAN+rVV10 is usually too narrow, unless the bands are inverted, so it needn't be nearer the real one than the gap without.", "r²SCAN+rVV10 can choose the wrong magnetic order, or give one to a crystal that really has none."], "caution": "Some of these results are doubtful; see the notes after them.", "structure": {"cell": {"a": 7.739, "b": 13.382, "c": 8.352, "beta": 107.95}, "sites": [["Tl", "2a", 0, 0, 0], ["Tl", "4g", 0, 0.3372, 0], ["Np", "2d", 0, 0.5, 0.5], ["Sb", "4h", 0, 0.1663, 0.5], ["Te", "4i", 0.2318, 0, 0.7163], ["Te", "8j", 0.2439, 0.3302, 0.7209]], "relaxed_in": "r²SCAN+rVV10", "starting_structure": "a calculated one from the Alexandria database"}, "values": {"electron_mass_mₑ": 0.21, "electron_masses_by_direction_mₑ": {"at 11° from [10−1]": 0.097, "along b": 0.49, "at 15° from [101]": 0.57}, "electron_density_of_states_mass_mₑ": 0.28, "effective_density_of_conduction_states_at_300_K_per_cm3": 3.7e+18, "distance_to_the_next_conduction_band_of_its_spin_eV": 0.27, "hole_mass_mₑ": 0.85, "hole_masses_by_direction_mₑ": {"at 5° from c": 0.61, "at 5° from the normal to the bc plane": 0.86, "along b": 1.4}, "hole_density_of_states_mass_mₑ": 1.3, "effective_density_of_valence_states_at_300_K_per_cm3": 3.7e+19, "distance_to_the_next_valence_band_of_its_spin_eV": 0.3}, "ground_state": {"method": "r²SCAN+rVV10", "program": "dft", "energy_above_hull_meV_per_atom": 10, "magnetic_order": "antiferromagnetic", "kind_of_order_is_decided_in_this_method": false}, "notes_on_the_results": {"notes": ["Spin–orbit coupling, which is left out, takes much of r²SCAN+rVV10's gap, so the real masses may be far from these, and even several times lighter.", "The magnetic cell is twice as large as the crystal's primitive cell. That folds the bands, so the next band can be the same one, brought from another wavevector.", "The remaining notes are on the crystal's structure and ground state.", "Its orders lie further apart than couplings of spins could put them, mostly by their fillings of the 5f orbitals, so the order is in doubt."]}, "run_times": {"this_property": ["r²SCAN+rVV10 single point with band energies, 7 runs (24 atoms, 60 k-points, spin-polarised): from 20 min (bands at 285 k-points) to 53 min (bands at 320 k-points) on 16 vCPUs (Intel Xeon), summing to 4.0 h.", "BoltzTraP2, band interpolation and Boltzmann transport (24 atoms, 16 bands, 729 irreducible k-points): 31 s on 4 vCPUs (Intel Xeon).", "Together these used 64 vCPU-hours."]}}